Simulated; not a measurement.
{"formula": "NiO", "space_group": "Fm-3m", "property": "the electronic and static permittivities, Born charges and optical vibrations at Γ", "method": {"name": "the dielectric response, starting from the crystal as relaxed in r²SCANh", "program": "our DFT code", "run_in": "PBEsol+U", "as_run": ["Perturbation theory here doesn't take r²SCANh with spin, so the crystal was relaxed again in PBEsol+U, with a U of 6.2 eV on Ni. Its cell is then 1.4% larger, and its gap on the k-mesh is 3.10 eV."], "in_general": "Perturbation theory gives the electronic permittivity and Born charges, without dispersion corrections. Where it can't take the ground state's functional, the crystal is relaxed in another. Harmonic vibrations give the ions' part. Against measurements, r²SCAN's electronic permittivity was typically 5% off (HSE06's 2%), at worst 31% high or 66% low, and the top frequency 3%. Across 120 crystals, r²SCAN's static permittivity was typically 4% off below 20, and 21% above. Our DFT code gives the electrons' response and force constants. A repeat uses VASP. Our own scripts take slopes where VASP gives only forces or Berry phases, impose symmetry and sum rules, find the modes, and apply Gonze and Lee's formulas.", "caveats": ["In our tests on other crystals, without a U, PBEsol's electronic permittivity was typically 10% above measurement, and more at narrow gaps."]}, "notes": ["Our DFT code calculated the response to a field and the vibrations at Γ by perturbation theory in PBEsol+U, for the relaxed crystal, in its magnetic order and averaged over that order's domains."], "values": {"electronic_permittivity": 5.8, "static_permittivity": 12.7, "refractive_index": 2.407, "birefringence": 0, "lowest_optical_vibration_at_Γ_in_cm⁻¹": 384, "highest_vibration_at_Γ_without_the_longitudinal_shift_in_cm⁻¹": 384, "highest_vibration_at_Γ_with_the_longitudinal_shift_in_cm⁻¹": 569}, "structure": {"cell": {"a": 4.162}, "sites": [["Ni", "4a", 0, 0, 0], ["O", "4b", 0.5, 0.5, 0.5]], "relaxed_in": "r²SCANh", "starting_structure": "a measured one from the Crystallography Open Database"}, "notes_on_the_results": {"notes": ["Perturbation theory here doesn't take r²SCANh with spin, so the crystal was relaxed again in PBEsol+U, with a U of 6.2 eV on Ni. Its cell is then 1.4% larger, and its gap on the k-mesh is 3.10 eV. In our tests on other crystals, without a U, PBEsol's electronic permittivity was typically 10% above measurement, and more at narrow gaps.", "Electronic permittivity ε∞, with the ions held: 5.80. Well below the gap and above the vibrations, the mean gives a refractive index of 2.407.", "Born charges in e, as means over directions: Ni +2.19, O −2.19.", "Static permittivity, with the ions free and the cell held: 12.7. The ions' part comes from the vibration at 384 cm⁻¹, whose kinetic energy is 79% O and 21% Ni.", "Optical vibrations at Γ, without the longitudinal shift, in cm⁻¹: 384* (×3). Those marked * are infrared-active. With the field that a long polar wave brings, the highest frequency in any direction is 569 cm⁻¹."]}, "run_times": {"this_calculation": ["Our DFT code, PBEsol+U single point, 2 runs (4 atoms, spin-polarised): 3 s (256 k-points) and 12 s (1,323 k-points) on 4 vCPUs (Intel Xeon).", "Our DFT code, PBEsol+U relaxation (4 atoms, 256 k-points, spin-polarised, 5 steps): 8 s on 4 vCPUs (Intel Xeon).", "Our DFT code, PBEsol+U single point with band energies, 2 runs (4 atoms, 1,323 k-points, spin-polarised): 13 s (bands at 24 k-points) and 16 s (bands at 155 k-points) on 4 vCPUs (Intel Xeon).", "Our DFT code, PBEsol+U DFPT Γ-point phonons, permittivity and Born charges with their ground state (4 atoms, 256 k-points, 256-point k-mesh for the field's response in a reduced basis, spin-polarised): 82 s on 4 vCPUs (Intel Xeon).", "Together these used 8.9 vCPU-minutes."]}}